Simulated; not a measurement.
{"formula": "CsK2Cu2F7", "space_group": "I4/mmm", "property": "relaxed structure and formation energy", "method": {"name": "r²SCAN+U (U = 3 eV on Cu)", "program": "dft", "known_error": "On oxides, oxysalts and halides of mono- and divalent Cu in our tests, each left out of the fit of its elements' energies, it missed measured formation enthalpies by 0.02 eV per atom on average. Its competing phases and elements may have used any of our builds. Put on one zero, their energies agreed within 0.13 meV per atom in nine of ten, but about one magnetic run in fifty ended in another state."}, "notes": ["A learned potential took the relaxation's first steps, and DFT finished it. No distortion of lower symmetry was looked for, except any that an order of spins or orbitals brings, so the crystal may be unstable against one.", "The hull is built from a list of measured and predicted phases of these elements, in the same method. Most of those were relaxed by a learned potential and then loosely by DFT, which in a few left the potential's cell as it was.", "The energies of the metals with a U, and of O₂, F₂ and Cl₂, each have a shift that is fitted to measured formation enthalpies.", "A label such as F1 counts that element's sites, in the structure's order.", "The formation energy is relative to bcc Cs, bcc K, Cu's fitted energy and F₂'s fitted energy.", "Our list of phases has no other structure of this formula, so none was compared.", "Its gap is called direct or indirect in the zone of the magnetic cell, which is twice as large as the crystal's primitive cell and folds its bands.", "In our tests on five chlorides and bromides, the gap in r²SCAN with a U was up to 1.5 eV too narrow. We have tested no fluoride, whose gap may be several eV too narrow.", "r²SCAN+U can choose the wrong magnetic order, or give one to a crystal that really has none."], "caution": "Some of these results are doubtful; see the notes after them.", "structure": {"cell": {"a": 4.236, "c": 20.488}, "sites": [["Cs", "2a", 0, 0, 0], ["K", "4e", 0, 0, 0.1828], ["Cu", "4e", 0, 0, 0.4018], ["F", "2b", 0, 0, 0.5], ["F", "4e", 0, 0, 0.3102], ["F", "8g", 0, 0.5, 0.1015]], "relaxed_in": "r²SCAN+U (U = 3 eV on Cu)", "before_relaxation": {"source": "a calculated one from the Alexandria database", "space_group": "I4/mmm", "cell": {"a": 4.19, "c": 21.474}, "sites": [["Cs", "2a", 0, 0, 0], ["K", "4e", 0, 0, 0.1854], ["Cu", "4e", 0, 0, 0.4007], ["F", "2b", 0, 0, 0.5], ["F", "4e", 0, 0, 0.3081], ["F", "8g", 0, 0.5, 0.1019]]}}, "values": {"formation_energy_eV_per_atom": -2.459, "energy_above_hull_meV_per_atom": 51, "band_gap_eV": 1.94, "gap_is_direct": true, "least_direct_gap_eV": 1.94, "density_g_per_cm3": 4.26, "volume_Å3_per_atom": 15.31, "magnetic_order": "antiferromagnetic", "kind_of_order_is_decided_in_this_method": true, "net_moment_μB_per_formula_unit": 0.0, "dimensions_of_bonding": 3, "is_polar": false, "nearest_neighbours_Å": {"Cu–F": 1.88, "K–F": 2.61, "Cs–F": 2.97}, "neighbours": {"Cs": "12 F (8 at 2.97 and 4 at 2.99 Å) [CsF₁₂ cuboctahedron]", "K": "9 F (1 at 2.61, 4 at 2.69 and 4 at 3.00 Å)", "Cu": "6 F (1 at 1.88, 1 at 2.01 and 4 at 2.12 Å) [CuF₆ octahedron, uneven bonds]", "F1": "2 Cu at 2.01 Å (180° apart) and 4 Cs at 2.99 Å", "F2": "1 Cu at 1.88 Å and 5 K (1 at 2.61 and 4 at 3.00 Å)", "F3": "2 Cu at 2.12 Å (176° apart), 2 K at 2.69 Å and 2 Cs at 2.97 Å"}, "shortest_distances_of_other_pairs_Å": {"K–Cu": 3.46, "Cs–Cu": 3.61, "Cs–K": 3.75}, "lowest_mixture_of_other_formulas": [{"formula": "K3Cu2F7", "space_group": "Ccce", "share_of_atoms": 0.5, "formation_energy_eV_per_atom": -2.515, "structure_is_by_analogy": true}, {"formula": "Cs2CuF4", "space_group": "Cmce", "share_of_atoms": 0.292, "formation_energy_eV_per_atom": -2.568, "structure_is_by_analogy": true}, {"formula": "KCuF3", "space_group": "I4/mcm", "share_of_atoms": 0.208, "formation_energy_eV_per_atom": -2.417, "structure_is_from": "the Materials Project"}], "energy_above_that_mixture_meV_per_atom": 51}, "notes_on_the_results": {"notes": ["Through its 6 F, Cu shares corners with 5 Cu (Cu–F–Cu 176 to 180°). That count leaves out Cs and K.", "In rougher runs, whose k-points may differ, another magnetic order lies only 2.8 meV per Cu above the one that is given, and has a gap in r²SCAN+U that is about 0.4 eV narrower.", "Occupations of the d shells' natural orbitals, out of 1 for each spin, with U = 3 eV on Cu: Cu, majority 1.00 × 3, 0.99 × 2 and minority 1.00 × 3, 0.99, 0.20.", "The electrons with a U may settle in several states, and this is the lowest that a search found in this cell."]}, "run_times": {"relaxation_and_ground_state": ["The learned potential PET-MAD, first guess at the structure, which DFT may not use (12 atoms): 14 s on 4 vCPUs (Intel Xeon).", "r²SCAN+U single point, 16 runs: from 8 s (12 atoms, 49 k-points, light settings) to 35 s (24 atoms, 32 k-points, spin-polarised, light settings) on 4 vCPUs (Intel Xeon), summing to 5.5 min.", "r²SCAN+U single point, 3 runs (24 atoms, spin-polarised): from 9 s (36 k-points, light settings) to 23 s (100 k-points) on 16 vCPUs (Intel Xeon), summing to 43 s.", "r²SCAN+U search for the lowest filling of the orbitals, 2 runs (spin-polarised, light settings): 26 s (24 atoms, 15 k-points) and 38 s (12 atoms, 25 k-points) on 4 vCPUs (Intel Xeon).", "r²SCAN+U relaxation (12 atoms, 100 k-points, spin-polarised, 7 steps): 14 s on 16 vCPUs (Intel Xeon).", "r²SCAN+U single point with band energies, 2 runs (24 atoms, 100 k-points, spin-polarised): 22 s (bands at 9 k-points) and 36 s (bands at 49 k-points) on 16 vCPUs (Intel Xeon).", "Together these used 58 vCPU-minutes."]}}